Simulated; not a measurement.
{"formula": "SrSnO3", "space_group": "Cmcm", "property": "point defect", "of": {"defect": "Sr on Sn's site"}, "method": {"name": "r²SCAN supercell at one k-point, searched from several starting structures in PBEsol, corrected for its size, and set against HSE06's band edges", "program": "VASP 6.6.1, with our DFT code for the band edges and the permittivity, and pydefect 0.10.1 for the correction"}, "notes": ["Charges from 0 to −2 were calculated, in a supercell of 50 atoms whose images lie 9.5 Å apart. There, at one mean-value k-point, away from Γ, VASP relaxed twelve defect structures with PBEsol, and then, with r²SCAN, the best at each charge that the defect held. A relaxation stops, often at its first step in the second functional, once it is predicted to gain under 4 meV more in the first or 8 meV in the second, and that gain is counted. One that runs out of steps may have up to 50 meV left. The size correction (after Kumagai and Oba) uses a static permittivity of 11.0 to 13.3 by axis.", "Only the nearest neighbours are listed, so longer bonds may be left out.", "The remaining notes are on the crystal's structure and ground state.", "The gap in r²SCAN is typically 20 to 30% too narrow, by our tests."], "caution": "Some of these results are doubtful; see the notes after them.", "values": {"stable_charges": null, "transition_levels": null, "formation_energy_with_fermi_level_at_valence_band_top_eV": null, "formation_energy_with_fermi_level_in_mid_gap_eV": null}, "structure": {"cell": {"a": 3.187, "b": 10.78, "c": 7.706}, "sites": [["Sr", "4c", 0, 0.2562, 0.25], ["Sn", "4a", 0, 0, 0], ["O", "4c", 0, 0.9337, 0.25], ["O", "8f", 0, 0.3748, 0.5489]], "relaxed_in": "r²SCAN", "starting_structure": "a calculated one from the Alexandria database"}, "ground_state": {"method": "r²SCAN", "program": "our DFT code", "energy_above_hull_meV_per_atom": 68, "magnetic_order": "none"}, "notes_on_the_results": {"notes": ["The band edges are HSE06's, by our DFT code, 4.1 eV apart. Aligned by the mean electrostatic potential, HSE06's valence-band top lies 0.84 eV below r²SCAN's, and its conduction-band bottom 0.14 eV above r²SCAN's, whose gap is 3.15 eV with the supercell's settings. These values leave out spin–orbit coupling, which hardly changes the ground state's gap. Unless it is said below, a deep level stays put while those edges move, so its depth changes by that edge's shift.", "The defect's levels aren't settled, since at a charge of 0 a run didn't finish or didn't settle.", "The study goes on without counting those runs of the defect, so none of the numbers below is settled. As the Fermi level rises through the gap, the defect's charge goes from 0 to −1, then −2. (0/−1) isn't settled: at a charge of 0, a state that holds its hole may be missing. (−1/−2) lies 1.74 eV above the valence-band top and 2.38 eV below the conduction-band bottom: its hole traps itself on a pair of O that were 2.77 Å apart. That comes from the closed shell's own orbital, counted from the band edge, which avoids the self-interaction that spreads such a carrier. This level moves with that edge, so HSE06's shift is no part of its depth. It isn't known whether the defect can turn positive.", "At a charge of −2, it has 6 O at 2.32 to 2.42 Å, where Sn had 6 O at 2.05 to 2.12 Å. At a charge of −1 the defect has the trapped hole. It is shared by two O, which close from 2.77 to 2.44 Å and hold 58% and 29% of its orbital.", "Formation energy, not settled: 3.56 eV with the Fermi level in mid-gap (5.75 eV or less at the valence-band top and −0.56 eV at the conduction-band bottom), under the conditions of growth that favour the defect most, with chemical potentials, counted from the elements at 0 K, of −5.37 eV for Sr and −3.55 eV for Sn, in equilibrium with O₂ gas at 1000 K and 1 bar, solid Sr₃Sn₂O₇ from the Materials Project and solid Sr₂Sn₃O₈ (structure by analogy). Under the conditions that favour it least, it costs 1.77 eV more. Where the energy is below zero, the defect would form until it had moved the Fermi level. These energies put the crystal 29 meV per atom above its competing phases of other formulas, which is within the functional's error, so it is taken as level with them, which narrows the chemical potentials' range or fixes them.", "At a charge of −1 the defect can capture an electron from the conduction-band bottom, which frees 2.38 eV. Its luminescence isn't settled, since its levels aren't, so these numbers are only for information. The atoms then move, by 2.8 amu^½ Å in mass-weighted distance, and give 1.17 eV to phonons, so the emission peaks at 1.21 eV. Of that relaxation, 0.41 eV is the correction for the cell's size, mostly for the ions' polarisation beyond it. The motion and its forces are only those within the cell. By the forces that set off that motion, the phonons' mean energy is 51 meV, and so the Huang–Rhys factor is 23. That makes the band 0.57 eV wide at half its height in the cold, and 0.66 eV at 300 K. The two states' parabolas cross 0.31 eV up, which is the classical barrier to capture without light. Any error in HSE06's gap passes into these energies.", "At a charge of 0 at least one starting structure didn't settle, or rearranged the whole cell, and is left out.", "These further numbers aren't settled. By r²SCAN's own states, at 0, −1 and −2, without the trapped one, (0/−2) lies 0.85 eV above the valence-band top, and the metastable (0/−1) lies 0.98 eV above the valence-band top. A carrier in a wide orbital is counted from its band edge there, and moves with it from r²SCAN to HSE06. The energy of so spread a hole depends on the cell. At its one k-point, the perfect crystal's highest filled level lies 0.01 eV below the valence-band top.", "The remaining notes are on the crystal's structure and ground state.", "The crystal lies 68 meV per atom above another structure of this formula, a measured one (COD 9014162) in space group Pnma."], "on_the_method": {"known_error": "This sort of defect wasn't checked systematically, but donors' levels deeper than 0.1 eV were 0.4 eV from measured ones on average, and anion vacancies' 0.6 eV; formation energies were 0.5 eV off for Schottky and Frenkel pairs, nearly all in halides, and a like calculation of neutral oxygen vacancies was 0.8 eV off."}}, "run_times": {"this_property": ["Our DFT code, r²SCAN single point (10 atoms, 80 k-points): 4 s on 4 vCPUs (AMD EPYC).", "Our DFT code, HSE06 single point with band energies (10 atoms, 48 k-points, bands at 1 k-point): 31 s on 16 vCPUs (Intel Xeon).", "Our DFT code, r²SCAN single point with band energies (10 atoms, 144 k-points, bands at 4 k-points): 9 s on 4 vCPUs (Intel Xeon).", "Our DFT code, r²SCAN DFPT Γ-point phonons, permittivity and Born charges with their ground state (10 atoms, 80 k-points, further k-points of its own for the field's response): 31 s on 16 vCPUs (Intel Xeon).", "pydefect, finite-size charge corrections, 16 runs: 1 to 2 s each on 4 vCPUs (AMD EPYC), summing to 26 s.", "Its runs, timed or not, include those on the perfect crystal, and any on an element, but not those behind its hull of competing phases."]}}